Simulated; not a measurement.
{"series": "Crystals of M(C5HMe4)3 (C5HMe4 is Cc1c(C)c(C)[cH-]c1C)", "what_changes": "the metal M, or the crystal's form", "about": "These values are gathered from the members' own records, and the series may have further members that aren't given here. A pair of members is compared in the methods that have both. The methods disagree on it if two put it in opposite orders, each by more than any stated margin, and it's otherwise too close to tell if one is within that margin. Signs are counted likewise. A percentage is null where the mean size is within the margin. Agreement between methods doesn't show that they're right.", "quantities": [{"quantity": "the static energy of sublimation, in kJ/mol", "methods_and_checks": ["Plane-wave PAW DFT in VASP 6.6.1, at 520 eV, without spin–orbit coupling. rev-vdW-DF2 relaxed the crystal, with its cell and in its starting symmetry unless a mode at Γ proved clearly unstable, and the free molecule. r²SCAN-D4, r²SCAN+rVV10 and, in all but the dearest crystals, PBE0-D4 are single points on those structures. The compound is taken to stay this crystal and to evaporate whole: melting, other crystal forms, the loss of a ligand and decomposition weren't calculated, so a value doesn't show that it can be sublimed. In a check against measurements, rev-vdW-DF2 met our marks for enthalpies and temperatures, but missed our mark for changes between like compounds. They're mostly halides, carbonyls, cyclopentadienyls and β-diketonates, with no amide or alkoxide. Some vibrations, single points and gases' shapes were redone after its first scores. On 69 measured crystals the enthalpy's mean error was 13% in rev-vdW-DF2, 13% in r²SCAN-D4, 19% in r²SCAN+rVV10 and 11% in PBE0-D4, with biases of +8%, +3%, +17% and +3%. Part of that is the measurements', as two of one compound differ by 13% on average, in the 39 that have several. In rev-vdW-DF2 the change between 92 like pairs was off by 14 kJ/mol (81% of its mean size), with the right sign in 40 of the 53 changes of 10 kJ/mol or more. On 29, the kelvins at which a measured pressure is reached were off by 8%, 12%, 8% and 12%, in that order of methods, and the pressures by a mean 1.0, 1.6, 1.0 and 1.7 powers of ten. For the 16 metal-organics, hypothetical packings included, log10 of the calculated pressure over the measured one averaged +1.2, +1.9, +0.1 and +2.4, and 9 M(acac)3's entropies of sublimation were 12 to 20% too high, which r²SCAN+rVV10's high enthalpies offset. Hypothetical packings were off by 24% in 25 enthalpies and 15% in 6 temperatures, in rev-vdW-DF2. The worst temperature, ZrBr4's, was off by -44%."], "members": [{"member": "Sc(C5HMe4)3 in R-3, hypothetical, packed as its analogue in COD 4076178", "rev-vdW-DF2": 151.8, "r²SCAN-D4": 133.1, "r²SCAN+rVV10": 158.7, "PBE0-D4": 121.3}, {"member": "Y(C5HMe4)3 in R-3, COD 1554157", "rev-vdW-DF2": 153.0, "r²SCAN-D4": 133.2, "r²SCAN+rVV10": 159.4, "PBE0-D4": 122.9}, {"member": "La(C5HMe4)3 in R-3, hypothetical, packed as its analogue in COD 4333136", "rev-vdW-DF2": 154.0, "r²SCAN-D4": 135.1, "r²SCAN+rVV10": 160.1, "PBE0-D4": 126.2}, {"member": "Ce(C5HMe4)3 in R-3, COD 4333136", "rev-vdW-DF2": 154.3, "r²SCAN-D4": 135.7, "r²SCAN+rVV10": 160.7, "PBE0-D4": 126.6}, {"member": "Pr(C5HMe4)3 in R-3, COD 4333137", "rev-vdW-DF2": 154.0, "r²SCAN-D4": 134.6, "r²SCAN+rVV10": 160.3, "PBE0-D4": 125.0}, {"member": "Gd(C5HMe4)3 in R-3, hypothetical, packed as its analogue in COD 1554157", "rev-vdW-DF2": 153.2, "r²SCAN-D4": 133.9, "r²SCAN+rVV10": 159.8, "PBE0-D4": 123.8}, {"member": "Lu(C5HMe4)3 in R-3, COD 4076178", "rev-vdW-DF2": 152.9, "r²SCAN-D4": 132.7, "r²SCAN+rVV10": 160.0, "PBE0-D4": 121.3}], "agreement": {"margin": 2.0, "all methods": {"on_each_member's_sign": {"agree": 7, "disagree": 0}, "on_each_pair's_order": {"agree": 0, "disagree": 0, "too_close_to_tell": 21}}, "r²SCAN-D4 against rev-vdW-DF2": {"on_each_member's_sign": {"agree": 7, "disagree": 0}, "on_each_pair's_order": {"agree": 1, "disagree": 0, "too_close_to_tell": 20}, "mean_difference": -19.3, "mean_absolute_difference_as_percent_of_the_mean_size": 12.6, "mean_absolute_difference_in_changes_between_members_as_percent_of_their_mean_size": null}, "r²SCAN+rVV10 against rev-vdW-DF2": {"on_each_member's_sign": {"agree": 7, "disagree": 0}, "on_each_pair's_order": {"agree": 0, "disagree": 0, "too_close_to_tell": 21}, "mean_difference": 6.54, "mean_absolute_difference_as_percent_of_the_mean_size": 4.3, "mean_absolute_difference_in_changes_between_members_as_percent_of_their_mean_size": null}, "PBE0-D4 against rev-vdW-DF2": {"on_each_member's_sign": {"agree": 7, "disagree": 0}, "on_each_pair's_order": {"agree": 3, "disagree": 0, "too_close_to_tell": 18}, "mean_difference": -29.4, "mean_absolute_difference_as_percent_of_the_mean_size": 19.2, "mean_absolute_difference_in_changes_between_members_as_percent_of_their_mean_size": null}}}, {"quantity": "the temperature at which the crystal's vapour pressure is 133 Pa, in K", "methods_and_checks": ["Plane-wave PAW DFT in VASP 6.6.1, at 520 eV, without spin–orbit coupling. rev-vdW-DF2 relaxed the crystal, with its cell and in its starting symmetry unless a mode at Γ proved clearly unstable, and the free molecule. r²SCAN-D4, r²SCAN+rVV10 and, in all but the dearest crystals, PBE0-D4 are single points on those structures. The compound is taken to stay this crystal and to evaporate whole: melting, other crystal forms, the loss of a ligand and decomposition weren't calculated, so a value doesn't show that it can be sublimed. Every method shares rev-vdW-DF2's harmonic vibrations. The crystal has no thermal expansion or disorder, which overstates the entropy of sublimation and the pressure. The gas is ideal, with one conformer and any mirror image. Above its melting point the real pressure is the liquid's, which is lower. In a check against measurements, rev-vdW-DF2 met our marks for enthalpies and temperatures, but missed our mark for changes between like compounds. They're mostly halides, carbonyls, cyclopentadienyls and β-diketonates, with no amide or alkoxide. Some vibrations, single points and gases' shapes were redone after its first scores. On 69 measured crystals the enthalpy's mean error was 13% in rev-vdW-DF2, 13% in r²SCAN-D4, 19% in r²SCAN+rVV10 and 11% in PBE0-D4, with biases of +8%, +3%, +17% and +3%. Part of that is the measurements', as two of one compound differ by 13% on average, in the 39 that have several. In rev-vdW-DF2 the change between 92 like pairs was off by 14 kJ/mol (81% of its mean size), with the right sign in 40 of the 53 changes of 10 kJ/mol or more. On 29, the kelvins at which a measured pressure is reached were off by 8%, 12%, 8% and 12%, in that order of methods, and the pressures by a mean 1.0, 1.6, 1.0 and 1.7 powers of ten. For the 16 metal-organics, hypothetical packings included, log10 of the calculated pressure over the measured one averaged +1.2, +1.9, +0.1 and +2.4, and 9 M(acac)3's entropies of sublimation were 12 to 20% too high, which r²SCAN+rVV10's high enthalpies offset. Hypothetical packings were off by 24% in 25 enthalpies and 15% in 6 temperatures, in rev-vdW-DF2. The worst temperature, ZrBr4's, was off by -44%."], "members": [{"member": "Sc(C5HMe4)3 in R-3, hypothetical, packed as its analogue in COD 4076178", "rev-vdW-DF2": 500.0, "r²SCAN-D4": 435.0, "r²SCAN+rVV10": 525.0, "PBE0-D4": 394.0}, {"member": "Y(C5HMe4)3 in R-3, COD 1554157", "rev-vdW-DF2": 514.0, "r²SCAN-D4": 444.0, "r²SCAN+rVV10": 537.0, "PBE0-D4": 408.0}, {"member": "La(C5HMe4)3 in R-3, hypothetical, packed as its analogue in COD 4333136", "rev-vdW-DF2": 516.0, "r²SCAN-D4": 449.0, "r²SCAN+rVV10": 537.0, "PBE0-D4": 418.0}, {"member": "Ce(C5HMe4)3 in R-3, COD 4333136", "rev-vdW-DF2": 516.0, "r²SCAN-D4": 450.0, "r²SCAN+rVV10": 538.0, "PBE0-D4": 419.0}, {"member": "Pr(C5HMe4)3 in R-3, COD 4333137", "rev-vdW-DF2": 514.0, "r²SCAN-D4": 446.0, "r²SCAN+rVV10": 536.0, "PBE0-D4": 412.0}, {"member": "Gd(C5HMe4)3 in R-3, hypothetical, packed as its analogue in COD 1554157", "rev-vdW-DF2": 515.0, "r²SCAN-D4": 447.0, "r²SCAN+rVV10": 538.0, "PBE0-D4": 411.0}, {"member": "Lu(C5HMe4)3 in R-3, COD 4076178", "rev-vdW-DF2": 509.0, "r²SCAN-D4": 438.0, "r²SCAN+rVV10": 534.0, "PBE0-D4": 398.0}], "agreement": {"margin": 5.0, "all methods": {"on_each_member's_sign": {"agree": 7, "disagree": 0}, "on_each_pair's_order": {"agree": 5, "disagree": 0, "too_close_to_tell": 16}}, "r²SCAN-D4 against rev-vdW-DF2": {"on_each_member's_sign": {"agree": 7, "disagree": 0}, "on_each_pair's_order": {"agree": 8, "disagree": 0, "too_close_to_tell": 13}, "mean_difference": -67.9, "mean_absolute_difference_as_percent_of_the_mean_size": 13.3, "mean_absolute_difference_in_changes_between_members_as_percent_of_their_mean_size": 42.9}, "r²SCAN+rVV10 against rev-vdW-DF2": {"on_each_member's_sign": {"agree": 7, "disagree": 0}, "on_each_pair's_order": {"agree": 6, "disagree": 0, "too_close_to_tell": 15}, "mean_difference": 23.0, "mean_absolute_difference_as_percent_of_the_mean_size": 4.5, "mean_absolute_difference_in_changes_between_members_as_percent_of_their_mean_size": 30.2}, "PBE0-D4 against rev-vdW-DF2": {"on_each_member's_sign": {"agree": 7, "disagree": 0}, "on_each_pair's_order": {"agree": 8, "disagree": 0, "too_close_to_tell": 13}, "mean_difference": -103.0, "mean_absolute_difference_as_percent_of_the_mean_size": 20.2, "mean_absolute_difference_in_changes_between_members_as_percent_of_their_mean_size": 98.4}}}]}